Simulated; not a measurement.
{"formula": "BaUMoO6", "space_group": "C2/c", "property": "band gap", "method": {"name": "HSE06, without phonons or spin–orbit coupling", "program": "dft", "known_error": "In our one test on a magnet of a 4d or 5d metal HSE06's gap was about 2 eV wider than the measured one, and in 44 magnetic insulators of 3d metals it missed by 0.7 eV on average."}, "notes": ["Whether the gap is direct is judged in the zone of the magnetic cell, which is twice as large as the crystal's primitive cell and folds its bands.", "Spin–orbit coupling, which is left out, may narrow this gap, as it does those of UO₃'s forms by 0.4 to 1.0 eV (Wei et al., 2025).", "Without it, HSE06's gaps for four of those are 0.3 to 1.3 eV wider than the measured ones.", "An atomic sphere holds only a third to three quarters of a 4d or 5d ion's spin.", "The remaining notes are on the crystal's structure and ground state.", "The gap in r²SCAN+U may be too narrow, but a U on Mo or W can also open a gap in a crystal that is really a metal.", "r²SCAN+U can choose the wrong magnetic order, or give one to a crystal that really has none.", "With a U, an order of the d orbitals can distort a crystal far more than it really does."], "caution": "Some of these results are doubtful; see the notes after them.", "structure": {"cell": {"a": 5.68, "b": 9.456, "c": 11.308, "beta": 91.5}, "sites": [["Ba", "4a", 0, 0, 0], ["U", "4e", 0, 0.3335, 0.25], ["Mo", "4e", 0, 0.6769, 0.25], ["O", "8f", 0.1267, 0.4973, 0.8455], ["O", "8f", 0.1828, 0.1937, 0.8511], ["O", "8f", 0.1899, 0.1879, 0.347]], "relaxed_in": "r²SCAN+U (U = 1 eV on uranium and 2.7 eV on Mo)", "starting_structure": "a calculated one from the Alexandria database"}, "values": {"band_gap_eV": 1.8, "gap_type": "indirect", "least_direct_gap_eV": 1.85, "band_gap_with_spin_orbit_eV": null, "sizes_of_the_largest_moments_within_atomic_spheres_μB": {"Mo": 0.97, "U": 0.1}}, "ground_state": {"method": "r²SCAN+U", "program": "dft", "energy_above_hull_meV_per_atom": 126, "band_gap_eV": 1.16, "band_gap_with_spin_orbit_eV": 1.04, "magnetic_order": "antiferromagnetic"}, "notes_on_the_results": {"notes": ["HSE06 can hold up moments and open a false gap in a compound of a 4d or 5d metal that is really a metal, as many ruthenates and molybdates are.", "HSE06 with spin–orbit coupling isn't set up here for magnets. The change that the coupling makes in r²SCAN+U would leave a gap of 1.67 eV, but what it does to this partly filled shell there needn't hold in HSE06.", "The remaining notes are on the crystal's structure and ground state.", "The crystal's relaxation began in space group P-31c with 18 atoms in the primitive cell, and didn't keep that symmetry.", "The ground state's band edges weren't searched for again with spin–orbit coupling, so its gap with that may be too wide."]}, "run_times": {"this_property": ["HSE06 single point with band energies (36 atoms, 12 k-points, bands at 6 k-points, spin-polarised): 12 min on 32 vCPUs (Intel Xeon)."]}}